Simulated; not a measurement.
{"material": "amorphous SiO₂/largely crystalline HfO₂ with an oxide layer of 75% Zr and 25% Dy", "family": "dipole layers between amorphous silica and largely crystalline hafnia", "design": {"dopant": "Dy", "codopant": "Zr", "share": 75}, "added_cations_1e14_per_cm2": {"Dy": 1.81, "Zr": 5.44}, "method": "Learned potentials made this structure. NEP89 quenched the two films, and PET-MAD relaxed them, and then, with every mass set to 25 u, melted the middle of the stack at 5000 K, held it at 3200 K for 4.5 ps, cooled it to 1400 K in 9 ps and then to 100 K, and relaxed it. r²SCAN in our DFT code at 500 eV (PAW, Γ point, dipole correction) then relaxed it for up to 12 steps, towards 0.12 eV/Å. Atoms tagged 0 stayed where the potentials put them, and those tagged 2 moved as one body. The undoped stacks' and crystalline oxides' values were calculated beforehand in our DFT code, with the same PAW files. A threshold shift is the vacuum step of a blank, which is the same stack with a layer of HfO₂, less this stack's. The learned potential is poor for open 4f shells, so it melted Y in place of Dy, and only the DFT relaxation tells the two apart. There Dy is trivalent, with its 4f electrons held in the core, so their levels are left out of the gap.", "check_against_measurements": "This method missed its check: for six elements, differences between mean shifts were 0.32 V off, where 0.25 was allowed and predicting no change gives 0.44. That supports a large change's direction, and not its size. The other quantities are unchecked. Measured with Dy alone, in other stacks: about −0.25 V from a 1 nm cap, of which an unknown share reached the interface (Van Elshocht et al., Journal of Vacuum Science and Technology B 27, 209, 2009). No measured shift was compared for Zr.", "limits": "There is no silicon channel, gate metal or fixed charge, and the layer was put at the interface by hand. The potentials have no explicit long-range electrostatics. PET-MAD's energies favour large dipoles more than r²SCAN's do, so it probably exaggerates differences between layers. The slab's free faces can set its gap. The melt's height is fixed by an assumed volume for each oxide, which the added thickness mostly repeats.", "note": "This is one small glass. Its step scatters from glass to glass by 0.6 to 1.2 V, depending on the layer, so only the mean of many is a prediction. A state's shares are as our DFT code divides it among the atoms, and another division would give other shares.", "caution": "Some of these results are doubtful; see the notes after them.", "zero_of_the_shifts": "The blank only adds HfO₂ to HfO₂, which should shift nothing, yet its vacuum step lies 0.26 ± 0.05 V from that of the stack with no layer, for an unknown cause. So the zero of these shifts is unsure by about that much, and those from the blank were mostly more negative than the measured ones. This layer's mean shift is negative from the blank and positive from the stack with no layer, so the calculation doesn't show which way it moves a threshold.", "threshold_shift_of_all_cells_V": {"mean": -0.199, "standard_error": 0.063, "cells": 128, "mean_from_the_stack_with_no_layer": 0.065}, "r2SCAN": {"vacuum_step_hafnia_less_silica_eV": -1.766, "slab_gap_eV": 4.301, "highest_filled_state_shares": {"O": 0.95, "Si": 0.0, "Hf": 0.05, "Zr": 0.0, "Dy": 0.0}, "lowest_empty_state_shares": {"O": 0.34, "Si": 0.0, "Hf": 0.24, "Zr": 0.41, "Dy": 0.01}, "threshold_shift_V": 0.222, "largest_force_left_eV_per_angstrom": 0.082, "dopants": {"Dy": {"effective_coordination_number": 5.19, "oxygen_bond_angstrom": 2.263, "share_of_its_oxygens_on_Si": 0.75, "share_of_its_oxygens_on_Hf": 0.42}, "Zr": {"effective_coordination_number": 5.6, "oxygen_bond_angstrom": 2.106, "share_of_its_oxygens_on_Si": 0.38, "share_of_its_oxygens_on_Hf": 0.66}}, "Si_O_Si_bridges": 41, "oxygens_on_one_Si": 15, "O_O_bonds": 0}, "structure_from_the_learned_potentials": {"cell_angstrom": [10.5, 10.5, 29.0], "elements": "O Si Si Si O O O Si O O O O O O O Si O O Si Si O O Si O O Si O O Si O Si O Si O Si O O O Si O O O O O Si Si O O O Si O O O O Si O O Si O O O O O Si O Si O Si Si Si O O O O O Hf O Hf O O Hf Hf Hf Hf Hf O O O Hf O O O O Hf O Hf O O O O O O O O O O O O O Hf O Hf Hf O Hf Hf O O O O Hf Hf O O O Hf O O Hf O Hf Hf Hf O O O Hf O O O O Hf O O O O Zr Zr Zr O O O O O Zr Zr Dy O O O O O O O O Zr Dy", "tags": "11101010011010101100010010001110100001111110111101101010100001010011101011112111111121212122222122121222122212212221111121112221112222112212212111111111111111111111111", "positions_angstrom": [[6.346, 5.708, 18.845], [6.558, 9.506, 10.393], [1.291, 5.891, 13.676], [6.634, 8.382, 7.352], [8.173, 5.31, 16.759], [3.826, 2.789, 8.667], [7.547, 0.266, 10.536], [9.465, 2.589, 8.12], [0.504, 2.255, 7.656], [0.001, 5.544, 14.618], [1.338, 7.483, 13.259], [0.215, 10.23, 7.614], [6.948, 8.386, 11.498], [9.564, 5.928, 5.932], [5.046, 9.928, 10.932], [0.152, 10.073, 5.978], [9.94, 7.384, 11.078], [7.008, 2.798, 10.591], [8.408, 1.641, 5.683], [4.251, 2.934, 7.127], [5.741, 6.997, 7.354], [2.565, 10.395, 11.714], [5.97, 5.375, 7.275], [7.142, 5.053, 6.211], [5.794, 6.682, 13.154], [5.689, 0.572, 5.945], [8.088, 7.968, 6.809], [10.138, 7.206, 8.243], [1.814, 1.539, 11.177], [7.5, 5.288, 11.126], [6.565, 4.34, 10.267], [8.391, 1.663, 7.318], [3.729, 3.503, 10.123], [6.766, 9.087, 8.794], [2.854, 0.858, 5.991], [1.548, 0.157, 5.319], [4.211, 0.313, 5.275], [1.302, 0.707, 9.833], [0.172, 6.886, 9.705], [8.35, 7.443, 13.528], [4.996, 4.308, 10.615], [8.914, 1.712, 12.252], [2.631, 4.702, 10.205], [4.683, 4.481, 6.828], [10.09, 0.755, 12.862], [4.126, 10.209, 12.254], [3.485, 2.794, 14.57], [9.259, 2.133, 9.643], [3.076, 2.492, 6.066], [5.891, 5.171, 13.747], [0.139, 5.259, 9.863], [6.43, 4.784, 8.711], [1.586, 7.681, 9.951], [9.149, 4.119, 7.723], [6.901, 7.952, 13.075], [2.651, 0.53, 7.601], [2.786, 5.779, 14.281], [9.586, 7.378, 6.71], [9.504, 0.503, 5.284], [8.792, 3.213, 5.284], [6.974, 1.133, 5.094], [3.277, 2.28, 11.108], [6.045, 9.573, 6.439], [4.913, 2.456, 13.83], [5.433, 1.809, 6.982], [8.686, 4.574, 6.23], [3.857, 8.972, 13.32], [8.175, 1.718, 10.765], [1.17, 4.445, 10.788], [1.196, 0.878, 8.235], [1.075, 1.524, 12.739], [10.424, 8.464, 5.812], [8.502, 2.722, 20.276], [5.802, 0.295, 17.183], [1.461, 2.706, 20.236], [8.242, 6.555, 18.438], [10.191, 1.345, 22.09], [3.105, 4.177, 19.859], [3.016, 8.306, 18.205], [7.022, 2.658, 18.028], [4.707, 1.763, 17.888], [10.222, 4.062, 19.801], [10.084, 9.204, 19.749], [3.206, 7.879, 14.869], [6.691, 5.124, 23.479], [1.374, 5.29, 19.98], [4.942, 9.076, 23.843], [4.96, 3.068, 19.991], [4.942, 7.708, 22.373], [3.611, 0.791, 19.282], [3.187, 3.874, 21.893], [6.691, 6.592, 22.084], [10.194, 3.873, 21.896], [10.19, 5.122, 23.482], [3.189, 1.344, 22.088], [10.057, 4.392, 16.339], [4.938, 3.827, 23.844], [1.444, 9.073, 23.845], [0.916, 5.042, 12.323], [10.19, 6.592, 22.089], [2.738, 3.362, 18.097], [1.443, 3.826, 23.856], [1.44, 1.015, 23.906], [8.441, 1.019, 23.904], [1.313, 3.451, 15.811], [8.437, 6.271, 23.902], [6.698, 3.871, 21.896], [4.942, 1.017, 23.898], [3.621, 5.886, 18.997], [4.942, 2.458, 22.372], [6.698, 9.121, 21.89], [1.633, 1.584, 18.41], [1.44, 7.707, 22.37], [1.44, 6.269, 23.903], [8.442, 7.71, 22.371], [10.381, 9.507, 16.123], [10.285, 2.841, 18.147], [1.407, 7.994, 20.22], [0.379, 0.689, 16.954], [8.428, 10.14, 16.42], [10.191, 10.37, 23.476], [3.047, 9.431, 19.837], [4.933, 3.591, 17.025], [10.334, 5.57, 18.043], [3.193, 6.593, 22.088], [6.693, 10.373, 23.475], [10.193, 9.122, 21.889], [5.216, 3.858, 13.022], [6.889, 3.868, 19.766], [7.426, 4.744, 14.1], [1.44, 2.46, 22.379], [8.443, 2.462, 22.377], [3.19, 10.369, 23.475], [8.446, 3.827, 23.854], [10.43, 8.29, 17.816], [6.909, 7.932, 17.619], [3.19, 5.122, 23.48], [6.695, 1.344, 22.085], [1.245, 10.461, 19.547], [4.943, 6.27, 23.906], [8.444, 9.076, 23.846], [1.621, 6.733, 18.483], [3.19, 9.121, 21.888], [5.209, 5.166, 15.255], [4.821, 8.231, 20.073], [2.371, 6.112, 16.699], [1.105, 8.655, 11.616], [6.504, 9.297, 16.14], [4.95, 7.299, 18.341], [6.103, 2.284, 14.908], [3.017, 1.217, 16.842], [8.778, 2.878, 15.991], [6.499, 9.112, 14.146], [0.877, 2.902, 10.796], [8.684, 1.418, 17.626], [6.82, 3.836, 16.044], [8.955, 5.711, 12.567], [4.662, 1.032, 13.054], [10.186, 9.957, 11.928], [10.194, 0.327, 14.421], [8.683, 7.796, 20.059], [8.521, 5.155, 19.873], [8.99, 0.2, 19.108], [4.698, 8.095, 16.184], [1.751, 9.093, 15.445], [3.254, 4.364, 16.058], [1.773, 1.458, 15.036]]}, "structure_after_r2SCAN": {"cell_angstrom": [10.5, 10.5, 29.0], "elements": "O Si Si Si O O O Si O O O O O O O Si O O Si Si O O Si O O Si O O Si O Si O Si O Si O O O Si O O O O O Si Si O O O Si O O O O Si O O Si O O O O O Si O Si O Si Si Si O O O O O Hf O Hf O O Hf Hf Hf Hf Hf O O O Hf O O O O Hf O Hf O O O O O O O O O O O O O Hf O Hf Hf O Hf Hf O O O O Hf Hf O O O Hf O O Hf O Hf Hf Hf O O O Hf O O O O Hf O O O O Zr Zr Zr O O O O O Zr Zr Dy O O O O O O O O Zr Dy", "tags": "11101010011010101100010010001110100001111110111101101010100001010011101011112111111121212122222122121222122212212221111121112221112222112212212111111111111111111111111", "positions_angstrom": [[6.476, 5.93, 18.663], [6.582, 9.535, 10.36], [1.358, 5.949, 13.554], [6.634, 8.382, 7.352], [8.275, 5.421, 16.645], [3.826, 2.789, 8.667], [7.543, 0.31, 10.505], [9.465, 2.589, 8.12], [0.504, 2.255, 7.656], [0.057, 5.645, 14.496], [1.373, 7.552, 13.194], [0.215, 10.23, 7.614], [7.044, 8.397, 11.402], [9.564, 5.928, 5.932], [5.081, 9.934, 10.925], [0.152, 10.073, 5.978], [9.967, 7.465, 11.061], [6.96, 2.828, 10.58], [8.408, 1.641, 5.683], [4.251, 2.934, 7.127], [5.741, 6.997, 7.354], [2.622, 10.485, 11.714], [5.97, 5.375, 7.275], [7.142, 5.053, 6.211], [5.855, 6.759, 13.03], [5.689, 0.572, 5.945], [8.088, 7.968, 6.809], [10.138, 7.206, 8.243], [1.86, 1.594, 11.127], [7.493, 5.314, 11.132], [6.548, 4.377, 10.27], [8.391, 1.663, 7.318], [3.73, 3.571, 10.084], [6.766, 9.087, 8.794], [2.854, 0.858, 5.991], [1.548, 0.157, 5.319], [4.211, 0.313, 5.275], [1.335, 0.699, 9.828], [0.182, 6.93, 9.7], [8.373, 7.528, 13.516], [4.969, 4.41, 10.587], [8.9, 1.762, 12.217], [2.616, 4.756, 10.078], [4.683, 4.481, 6.828], [10.115, 0.826, 12.758], [4.179, 10.236, 12.249], [3.582, 2.922, 14.448], [9.246, 2.175, 9.646], [3.076, 2.492, 6.066], [5.974, 5.244, 13.593], [0.093, 5.306, 9.861], [6.43, 4.784, 8.711], [1.615, 7.698, 9.932], [9.149, 4.119, 7.723], [6.948, 8.03, 12.983], [2.651, 0.53, 7.601], [2.864, 5.8, 14.099], [9.586, 7.378, 6.71], [9.504, 0.503, 5.284], [8.792, 3.213, 5.284], [6.974, 1.133, 5.094], [3.304, 2.374, 11.112], [6.045, 9.573, 6.439], [5.014, 2.513, 13.759], [5.433, 1.809, 6.982], [8.686, 4.574, 6.23], [3.884, 8.988, 13.27], [8.143, 1.764, 10.743], [1.175, 4.478, 10.7], [1.196, 0.878, 8.235], [1.086, 1.619, 12.652], [10.424, 8.464, 5.812], [8.634, 2.985, 20.066], [5.912, 0.397, 17.081], [1.584, 2.955, 20.024], [8.404, 6.782, 18.242], [10.324, 1.629, 21.873], [3.229, 4.404, 19.629], [3.147, 8.539, 17.992], [7.1, 2.816, 17.862], [4.87, 1.916, 17.726], [10.355, 4.307, 19.586], [10.218, 9.434, 19.553], [3.221, 7.924, 14.873], [6.824, 5.408, 23.261], [1.512, 5.543, 19.792], [5.075, 9.36, 23.626], [5.08, 3.319, 19.81], [5.075, 7.992, 22.155], [3.746, 1.038, 19.124], [3.319, 4.158, 21.676], [6.823, 6.876, 21.867], [10.327, 4.157, 21.678], [10.323, 5.407, 23.264], [3.322, 1.628, 21.87], [10.14, 4.49, 16.19], [5.071, 4.111, 23.626], [1.576, 9.357, 23.627], [0.958, 5.071, 12.237], [10.323, 6.876, 21.871], [2.738, 3.654, 17.869], [1.576, 4.11, 23.638], [1.573, 1.3, 23.688], [8.573, 1.303, 23.687], [1.389, 3.564, 15.615], [8.57, 6.555, 23.685], [6.831, 4.156, 21.678], [5.075, 1.301, 23.68], [3.736, 6.095, 18.737], [5.074, 2.742, 22.154], [6.831, 9.405, 21.672], [1.728, 1.815, 18.199], [1.573, 7.992, 22.153], [1.572, 6.553, 23.685], [8.574, 7.994, 22.153], [10.472, 9.675, 15.968], [10.367, 3.045, 17.945], [1.551, 8.233, 20.003], [0.485, 0.872, 16.769], [8.515, 10.302, 16.272], [10.324, 10.654, 23.258], [3.185, 9.665, 19.615], [5.001, 3.773, 16.903], [10.489, 5.765, 17.83], [3.325, 6.877, 21.871], [6.826, 10.657, 23.257], [10.326, 9.406, 21.671], [5.375, 3.873, 12.914], [7.014, 4.11, 19.563], [7.506, 4.846, 14.005], [1.573, 2.744, 22.162], [8.576, 2.746, 22.16], [3.323, 10.653, 23.257], [8.579, 4.111, 23.637], [10.519, 8.448, 17.66], [7.06, 8.104, 17.398], [3.322, 5.406, 23.262], [6.827, 1.628, 21.868], [1.381, 10.685, 19.325], [5.075, 6.554, 23.688], [8.577, 9.36, 23.628], [1.75, 6.961, 18.287], [3.323, 9.405, 21.67], [5.272, 5.264, 15.088], [4.942, 8.45, 19.872], [2.523, 6.43, 16.432], [1.195, 8.743, 11.559], [6.606, 9.464, 15.943], [5.095, 7.502, 18.143], [6.164, 2.347, 14.882], [3.138, 1.434, 16.698], [8.847, 3.004, 15.809], [6.529, 9.269, 13.948], [0.913, 2.931, 10.678], [8.756, 1.575, 17.42], [6.897, 3.999, 15.91], [9.024, 5.832, 12.478], [4.718, 1.065, 13.043], [10.239, 10.025, 11.834], [10.241, 0.416, 14.309], [8.802, 8.041, 19.863], [8.659, 5.4, 19.681], [9.135, 0.436, 18.946], [4.833, 8.232, 16.034], [1.846, 9.289, 15.318], [3.328, 4.49, 15.886], [1.879, 1.554, 14.878]]}, "notes_on_the_results": {"known_limit": "Where our DFT code holds a lanthanide's 4f shell in the core, it uses pslibrary's PAW files with an added f projector. That projector was set by agreement with VASP, so a repeat in VASP isn't wholly independent. "}, "run_times": ["melt and quench of 2 cells with the learned potential PET-MAD, 64 runs (167 atoms): 2,020 to 5,222 s each on 4 vCPUs (AMD EPYC, Intel Xeon).", "r²SCAN relaxation in our DFT code, 128 runs (167 atoms): 122 to 805 s each on 16 vCPUs (AMD EPYC, Intel Xeon).", "HSE06 single point in our DFT code, 4 runs (167 atoms): 458 to 646 s each on 16 vCPUs (AMD EPYC)."]}